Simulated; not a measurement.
{"formula": "MgFe2O2(BO3)", "space_group": "Pbam", "property": "refractive index and optical absorption", "method": {"name": "r²SCAN+U by independent particles, moved to HSE06's gap, without excitons, local fields, phonons or spin–orbit coupling", "program": "dft", "known_error": "We have no test on magnets, and in our tests on 54 other crystals with direct gaps over 1.2 eV, it missed the refractive index measured below the gap by 3% on average."}, "notes": ["In a magnet one shift for all transitions is crude, and those within an ion's own shell, which colour many such crystals, are missing. Its magnetic order, with its orbitals, has less symmetry than the given structure, and so adds to any difference between polarisations. Domains, or warmth, would average that part out.", "The onsets share the error of HSE06's gap. In our tests on 44 magnetic insulators of 3d metals, HSE06 missed the measured gap, mostly an edge of absorption, by 0.7 eV on average, and was usually too wide.", "The remaining notes are on the crystal's structure and ground state.", "In our tests on oxides, the gap in r²SCAN with a U missed measured ones by 0.5 eV on average, and was about as often too wide as too narrow.", "r²SCAN+U can choose the wrong magnetic order, or give one to a crystal that really has none."], "caution": "The crystal's structure or ground state is in some doubt; see the notes after the results.", "values": {"refractive_index_at_long_wavelengths": 2.07, "electronic_permittivity": 4.29, "refractive_index_at_589_nm": 1.7, "refractive_index_at_589_nm_by_polarisation": {"along a": 1.17, "along b": 1.83, "along c": 2.1}, "birefringence_at_long_wavelengths": 0.188, "birefringence_at_589_nm": 0.931, "abbe_number": null, "onset_of_direct_absorption_at_1_per_μm_eV": 1.72, "onset_above_band_gap_eV": 0.0, "onset_of_direct_absorption_at_10_per_μm_eV": 1.85, "direct_absorption_at_589_nm_per_μm": 6.0, "efficiency_of_an_ideal_solar_cell_0.5_μm_thick_by_direct_absorption_percent": 20.9}, "structure": {"cell": {"a": 9.336, "b": 12.322, "c": 3.058}, "sites": [["Mg", "4g", 0.0013, 0.2769, 0], ["Fe", "2a", 0, 0, 0], ["Fe", "2d", 0, 0.5, 0.5], ["Fe", "4h", 0.2435, 0.8886, 0.5], ["B", "4h", 0.2327, 0.1427, 0.5], ["O", "4g", 0.1101, 0.8596, 0], ["O", "4g", 0.1149, 0.4203, 0], ["O", "4h", 0.1198, 0.6479, 0.5], ["O", "4h", 0.1523, 0.2373, 0.5], ["O", "4h", 0.1618, 0.0449, 0.5]], "relaxed_in": "r²SCAN+U (U = 2.5 eV on Fe)", "starting_structure": "a calculated one from the Materials Project"}, "ground_state": {"method": "r²SCAN+U", "program": "dft", "energy_above_hull_meV_per_atom": 0, "magnetic_order": "antiferromagnetic"}, "notes_on_the_results": {"notes": ["Every transition is moved up by 0.44 eV, which makes the least direct gap 1.72 eV, as in HSE06. That is also its band gap.", "The transition across r²SCAN+U's least direct gap is weak: its Kane energy 2|p|²/m is 0.03 eV, as a mean over polarisations (0.09 along a, 0.01 along b and 0.00 along c). Several states lie at each end, and the Kane energy is summed over those at one end. No transition at that point up to 3.0 eV higher has a mean Kane energy of 1 eV.", "Some polarisation reaches 1 per μm at 1.72 eV, and at 2.05 eV all of them do, a spread of 0.33 eV. By axis, it is first reached at 1.72 eV along a, 1.75 eV along b and 2.04 eV along c.", "Up to 9 eV, the mean ε₂, smoothed by 0.1 eV, has 6 peaks, of which the lowest in energy and the most prominent are 3.8 at 1.9 eV, 2.8 at 4.8 eV, 2.7 at 5.7 eV and 2.4 at 6.9 eV.", "Light of 589 nm lies above the direct gap, so the index there is the real part of a complex one, which we haven't tested and which can change fast with the wavelength. The mean index doesn't rise from 656 nm to 486, where it is 2.95 and 2.01, so it has no Abbe number.", "The mean indices, the absorption, its onsets and the efficiency are from n and k averaged over the three principal polarisations, whose permittivities are the eigenvalues of the complex tensor. The electronic permittivity is the mean of those eigenvalues in the static limit, and so needn't be the mean index squared. At 589 nm the three polarisations have indices of 1.17, 1.83 and 2.10, and coefficients 4πk/λ of 13, 3.5 and 1.4 per μm. Where the polarisations differ much, a real film or powder can be far from their mean, depending on its grains' size and orientation.", "Sunlight (AM1.5G) offers 21.8 mA/cm² above the band gap of 1.72 eV, of which a film 500 nm thick on a mirror, with no reflection at its front, absorbs 16.0. With only the radiative loss of a perfect absorber with that gap, a film's efficiency would be 20.9%.", "The remaining notes are on the crystal's structure and ground state.", "In its magnetic order, a distortion shifts atoms by up to 0.02 Å, which is averaged out in the structure that is given."]}, "run_times": {"this_property": ["HSE06 single point with band energies, 2 runs (72 atoms, 8 k-points, bands at 4 k-points, spin-polarised): 2.0 to 2.1 min each on 32 vCPUs (AMD EPYC).", "PBEsol+U single point, 2 runs (72 atoms, 4 k-points, spin-polarised): 26 to 50 s each on 4 vCPUs (AMD EPYC).", "PBEsol+U search for the lowest filling of the orbitals (72 atoms, 4 k-points, spin-polarised, light settings): 99 s on 16 vCPUs (AMD EPYC).", "r²SCAN+U single point with independent-particle optics (72 atoms, 72 k-points, 36-point k-mesh for the optics, 552 bands, k·p interpolation between the k-points, spin-polarised): 5.9 min on 16 vCPUs (AMD EPYC).", "r²SCAN+U single point with independent-particle optics (72 atoms, 72 k-points, 1 k-point for the optics, 166 empty bands, spin-polarised): 12 min on 16 vCPUs (AMD EPYC).", "Together these used 7.4 vCPU-hours."]}}